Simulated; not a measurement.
{"formula": "Ta2VPt", "space_group": "P4_2/mmc", "property": "electric field gradients and quadrupole couplings", "method": {"name": "r²SCAN", "program": "dft", "known_error": "These runs use the DFT code's usual PAW data, as the ground state did."}, "notes": ["The gradients are for atoms at rest. Vzz is the tensor's principal value of largest size. A coupling is the size of eQVzz/h, for the isotope's tabulated quadrupole moment Q (Stone, IAEA, INDC(NDS)-0833, 2021).", "Spin–orbit coupling is left out, which can move the gradients at and beside Ta and Pt. In our tests it moved some heavy elements' by next to nothing, and Bi's in Bi₂Se₃ by over half.", "We haven't compared a gradient at Pt with measurement, so the known error doesn't cover it.", "The gradients are those of the magnetic state, whose order, uneven filling of the orbitals or slight distortion can give a site a gradient or an asymmetry that the structure's symmetry forbids. Where it makes a site's atoms differ, the largest is given. An NQR line leaves out the hyperfine field of that order, which would split it.", "The remaining notes are on the crystal's structure and ground state.", "r²SCAN can give a metal moments that are too large, or that the real one lacks, and can choose the wrong order."], "caution": "Some of these results are doubtful; see the notes after them.", "values": {"sites": {"Ta": {"Vzz_1e21_V_per_m2": 14.0, "asymmetry": 0.8, "isotope": "181Ta", "quadrupole_coupling_size_MHz": 1076, "highest_NQR_line_MHz": 215}, "V": {"Vzz_1e21_V_per_m2": -0.35, "asymmetry": 0.0, "isotope": "51V", "quadrupole_coupling_size_MHz": 0.439, "highest_NQR_line_MHz": 0.094}, "Pt": {"Vzz_1e21_V_per_m2": -6.92, "asymmetry": 0.96, "Vzz_axis": "at right angles to c"}}}, "structure": {"cell": {"a": 5.102, "c": 5.028}, "sites": [["Ta", "4j", 0.2495, 0, 0], ["V", "2f", 0.5, 0.5, 0.25], ["Pt", "2c", 0, 0.5, 0]], "relaxed_in": "r²SCAN", "starting_structure": "a calculated one from the Open Quantum Materials Database"}, "ground_state": {"method": "r²SCAN", "program": "dft", "energy_above_hull_meV_per_atom": 19, "magnetic_order": "antiferromagnetic"}, "notes_on_the_results": {"notes": ["By Löwdin's projections in the DFT code, Pt's d orbitals hold 8.75 electrons, and dxy + dx²−y² − (dxz + dyz)/2 − dz² is 0.00, with z along the axis of Vzz. These counts move charge from anions to cations, so they compare only between sites with like neighbours, and to about 0.03 electron. A positive imbalance makes Vzz more positive, but uneven p orbitals, which aren't counted, often outweigh it.", "The gradient at Pt is what is left of large parts that cancel.", "At Ta and V, a coarser mesh of k-points may change the gradient by up to a quarter, or by 0.04 × 10²¹ V/m² where it is small.", "Where the asymmetry is near 1, Vzz's sign and axis say little."]}, "run_times": {"this_property": ["r²SCAN single point with electric field gradients (8 atoms, 3,042 k-points, spin-polarised): 2.0 min on 16 vCPUs (Intel Xeon).", "r²SCAN single point with electric field gradients on a coarser k-mesh as a check (8 atoms, 1,458 k-points, spin-polarised): 3.0 min on 4 vCPUs (Intel Xeon).", "r²SCAN single point (8 atoms, 686 k-points, spin-polarised): 4.2 min on 4 vCPUs (Intel Xeon).", "Together these used 62 vCPU-minutes."]}}